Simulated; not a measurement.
{"formula": "FeS2", "space_group": "Pa-3", "property": "relaxed structure and ground state", "method": {"name": "HSEsol", "program": "dft", "in_general": "The crystal is relaxed with density functional theory in a plane-wave PAW code, using HSEsol, a hybrid of PBEsol with a quarter of exact exchange at short range, with spin. DFT starts from a learned potential's guess (PET-MAD or PET-OMat) where that lies near the starting structure, and from the starting structure too where the guess goes far. A few collinear magnetic orders are tried wherever a moment survives, and the relaxation keeps the starting symmetry unless such an order lowers it. All this is at 0 K, for perfectly ordered crystals, without zero-point energy, spin–orbit coupling, a Hubbard U or long-range dispersion forces. Here r²SCAN relaxes each crystal first and searches its magnetic orders. HSEsol then relaxes it again on a coarser k-mesh, and its energy is corrected to the usual mesh by the change that r²SCAN shows between the two. In HSE06, where we tested it, that leaves an error of about 2 meV per atom in an insulator, and up to 20 in a metal. Where both functionals give a crystal no moments and a gap of over 0.15 eV, and r²SCAN shows that the coarser mesh displaces its structure, that is corrected in the same way.", "caveats": ["If this gap lies between the filled and the empty d levels of Fe, a hybrid may overstate it, since in pyrite HSE06 sets such levels over 1 eV farther apart than GW does (Zhang and Jiang, 2021, Front. Chem. 9, 747972).", "HSEsol keeps HSE06's screening length, which HSE06's authors chose partly by its agreement with 13 solids' measured band gaps, and this crystal may have been among them."]}, "values": {"volume_Å3_per_atom": 12.78, "density_g_per_cm3": 5.2, "formation_energy_eV_per_atom": -0.565, "band_gap_eV": 2.45, "least_direct_gap_eV": 2.45, "magnetic_order": "none"}, "structure": {"cell": {"a": 5.353}, "sites": [["Fe", "4a", 0, 0, 0], ["S", "8c", 0.3871, 0.3871, 0.3871]], "relaxed_in": "HSEsol", "starting_structure": "a measured one from the Crystallography Open Database", "before_relaxation": {"space_group": "Pa-3", "cell": {"a": 5.418}, "sites": [["Fe", "4a", 0, 0, 0], ["S", "8c", 0.3848, 0.3848, 0.3848]]}}, "measured": ["Measured at 295 K: a = 5.418 Å (Zuñiga-Puelles et al., Dalton Transactions, 2019; COD 7700358). The relaxed volume is 3.6% smaller. In the measured cell, the relaxed fractional coordinates put every atom within 0.03 Å of its measured place."], "notes_on_the_results": {"notes": ["Relaxed FeS₂: space group Pa-3, 12 atoms in the primitive cell, 12.78 Å³ per atom, 5.20 g/cm³", "Neighbours: Fe has 6 S at 2.24 Å [FeS₆ octahedron, angles 86 to 94°]. S has 1 S at 2.09 Å and 3 Fe at 2.24 Å. The shortest Fe–Fe distance is 3.78 Å.", "Formation energy: −0.565 eV per atom, from ferromagnetic bcc Fe (space group Im-3m) and orthorhombic S₈ (space group Fddd).", "Magnetism: no moments. No lower state with moments came from a search in r²SCAN, or from a start with high spins in HSEsol.", "r²SCAN had relaxed the crystal to 13.14 Å³ per atom.", "Band gap (HSEsol): 2.45 eV, direct, at Γ. The valence bands are as high at a point near k = (0.4, 0.4, 0), to within 0.01 eV. If this gap lies between the filled and the empty d levels of Fe, a hybrid may overstate it, since in pyrite HSE06 sets such levels over 1 eV farther apart than GW does (Zhang and Jiang, 2021, Front. Chem. 9, 747972). On this structure r²SCAN's gap is 1.15 eV, from a point near k = (0.44, 0, 0) to Γ, and its least direct gap is 1.21 eV. Here k is in the reciprocal axes of the conventional cell."]}, "run_times": {"this_calculation": ["r²SCAN single point, 9 runs (12 atoms): from 2 s (5×5×5 k-mesh, light settings) to 46 s (5×5×5 k-mesh, spin-polarised, light settings) on 4 vCPUs (Intel Xeon), summing to 2.5 min.", "r²SCAN single point, 4 runs (spin-polarised, light settings): from 22 s (12 atoms, 250 k-points) to 2.0 min (24 atoms, 5×5×5 k-mesh) on 16 vCPUs (Intel Xeon), summing to 3.2 min.", "r²SCAN relaxation (12 atoms, 128 k-points, 5 steps): 16 s on 4 vCPUs (Intel Xeon).", "r²SCAN relaxation, 2 runs (24 atoms, 5×5×5 k-mesh, spin-polarised, 8 steps): 1.7 to 2.0 min each on 16 vCPUs (Intel Xeon).", "HSEsol single point, 4 runs (12 atoms, 54 k-points): from 15 s to 36 s (spin-polarised) on 16 vCPUs (Intel Xeon), summing to 1.8 min.", "PBEsol+U single point, 6 runs (12 atoms, 3×3×3 k-mesh, spin-polarised): 5 to 31 s each on 4 vCPUs (Intel Xeon), summing to 79 s.", "PBEsol+U search for the lowest filling of the orbitals (12 atoms, 3×3×3 k-mesh, spin-polarised, light settings): 23 s on 4 vCPUs (Intel Xeon).", "HSEsol relaxation (12 atoms, 54 k-points, 5 steps): 55 s on 16 vCPUs (Intel Xeon).", "r²SCAN single point with band energies, 3 runs (12 atoms, 54 k-points): from 7 s (bands at 7 k-points) to 12 s (bands at 35 k-points) on 4 vCPUs (Intel Xeon), summing to 27 s.", "HSEsol single point with band energies (12 atoms, 5×5×5 k-mesh, bands at 2 k-points): 1.8 min on 16 vCPUs (Intel Xeon).", "Together these used 3.4 vCPU-hours."]}}